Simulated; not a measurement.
{"material": "amorphous Ta₆₁Ti₃₉ oxide", "family": "amorphous high-κ oxides", "design": {"base": "Ta", "second": "Ti", "second_percent": 39, "third": null, "third_percent": 0, "fourth": null, "fourth_percent": 0, "nitrogen": 0}, "nominal_atomic_percent": {"O": 69.74, "Ta": 18.46, "Ti": 11.8}, "method": "One cell of this glass, which learned potentials quenched from the melt and DFT then relaxed. One cell's values scatter about the glass's. Springs kept the hot anions from pairing. So fast a quench leaves more disorder than a real glass has, and the composition may really crystallise or unmix. VASP then calculated the cells in r²SCAN+rVV10 at one k-point, without spin. A cell counts as relaxed if no force is over 0.15 eV/Å. A learned potential proposes how the ions follow a strain or a field, and directions in which it slides are pinned. That can leave one cell's modulus a fifth too high. The moduli are Voigt's averages, an upper bound. Neighbours are counted within 1.32 times the cation's usual distance to its three nearest anions, and their means are over the cations. The mean bond length averages each kind of bond's median. The formation energy is from the elements' crystals and molecules, whose runs had their own cutoff and k-meshes, with no correction. The electrons' responses are plain r²SCAN's. The spectrum is of independent electrons on a finer mesh, with the empty bands raised by HSE06's shift. Tauc's line is fitted where α is 30,000 to 200,000 per cm, and no gap is given where it ends well below the cells' lowest transitions. The index is at 633 nm, from ε∞ in a finite field, with that spectrum's dispersion.", "check_against_measurements": {"summary": "Against measurements on dense films and bulk glasses of oxides and oxynitrides, this method's mean error, and its root-mean-square error in a change, were: density 1% low and 5% (45 cases); Young's modulus 18% low and 21% (29 cases); index 1% high and 3% (34 cases); dielectric constant κ 3% low and 37% (76 cases); Tauc gap 13% low and 23% (31 cases, and 1 with no value). Over amorphous materials of all sorts, they were 1% high and 2% for 50 bond lengths, and 1% high and 13% for 53 coordination numbers. No formation energy or thermal conductivity was compared.", "properties": {"density": {"bar": "met", "least_change_taken_as_resolved": "12%"}, "Young's modulus": {"bar": "missed, with an error in a change of 21% (23% among films), against a bar of 11% and 64% for predicting no change", "least_change_taken_as_resolved": "26%"}, "refractive index": {"bar": "missed, with an error in a change of 4.1% among films, against a bar of 3.5% and 19% for predicting no change", "least_change_taken_as_resolved": "7%"}, "dielectric constant κ": {"bar": "missed, with an error in a change of 37% (45% among films), against a bar of 15% and 90% for predicting no change", "least_change_taken_as_resolved": "57%"}, "Tauc gap": {"bar": "missed, with an error in a change of 23%, against a bar of 9% and 39% for predicting no change", "least_change_taken_as_resolved": "26%"}, "mean bond length": {"bar": "missed, with an error in a change of 2.7% among films, against a bar of 2% and 22% for predicting no change", "least_change_taken_as_resolved": "4%"}, "mean coordination number": {"bar": "missed, with an error in a change of 13% (15% among films), against a bar of 10% and 69% for predicting no change", "least_change_taken_as_resolved": "17%"}}}, "atoms_in_the_cell": {"O": 69, "Ta": 18, "Ti": 12}, "density_g_per_cm3": 6.809, "youngs_modulus_gpa": 138.639, "mean_coordination": 6.033, "mean_bond_length_angstrom": 1.998, "formation_energy_ev_per_atom": -3.12, "bulk_modulus_gpa": 112.119, "shear_modulus_gpa": 53.573, "failures": [], "structure_from_the_learned_potential": {"cubic_cell_side_angstrom": 10.65, "positions_angstrom": {"O": [[6.376, 8.23, 4.335], [0.881, 10.331, 10.524], [6.376, 5.266, 1.215], [8.014, 4.112, 0.005], [9.47, 4.186, 6.931], [10.204, 8.055, 7.293], [9.139, 6.008, 8.804], [8.564, 9.857, 5.761], [6.409, 9.889, 9.717], [0.419, 9.844, 5.695], [10.277, 3.235, 9.447], [0.832, 5.717, 9.691], [5.732, 3.701, 6.11], [7.075, 5.371, 3.508], [1.722, 6.506, 6.483], [7.183, 8.593, 7.426], [4.516, 6.552, 2.82], [3.434, 4.599, 7.424], [7.672, 2.669, 8.253], [6.715, 0.482, 6.93], [3.814, 8.962, 9.367], [6.388, 2.007, 0.092], [6.188, 7.384, 9.984], [2.106, 4.667, 1.538], [0.631, 6.774, 2.621], [4.565, 5.332, 10.315], [1.452, 8.999, 1.934], [3.931, 1.383, 9.585], [4.965, 9.234, 6.662], [4.749, 6.875, 7.914], [4.313, 5.824, 5.468], [2.347, 5.735, 3.845], [5.451, 10.593, 4.611], [5.102, 3.326, 8.592], [8.444, 0.545, 3.276], [1.059, 1.995, 0.591], [1.333, 2.921, 3.028], [7.818, 2.509, 5.555], [9.653, 0.221, 8.365], [10.474, 1.823, 5.134], [6.153, 8.274, 1.566], [0.312, 7.881, 0.158], [3.424, 3.376, 4.231], [2.044, 3.007, 6.522], [3.251, 10.274, 0.707], [1.52, 1.499, 8.497], [6.755, 5.014, 8.736], [9.814, 8.793, 3.597], [0.754, 4.341, 4.982], [8.847, 8.476, 9.405], [8.63, 9.442, 1.238], [2.66, 9.8, 6.951], [9.386, 4.532, 3.681], [6.707, 6.1, 6.183], [6.006, 0.257, 1.803], [10.196, 4.515, 1.406], [2.182, 8.221, 4.692], [3.886, 9.055, 3.004], [8.75, 6.722, 1.664], [3.163, 7.407, 0.85], [7.757, 2.941, 2.283], [1.518, 8.214, 8.685], [9.153, 1.23, 0.346], [2.461, 3.638, 9.662], [2.622, 0.771, 4.814], [4.553, 3.17, 1.081], [3.27, 1.463, 2.159], [4.326, 1.522, 6.934], [0.442, 0.425, 3.025]], "Ta": [[4.616, 1.238, 0.604], [9.387, 3.361, 5.287], [5.916, 6.367, 4.532], [3.111, 2.692, 8.2], [8.727, 4.196, 8.747], [0.024, 1.241, 9.588], [5.368, 8.525, 8.426], [5.055, 6.712, 0.882], [7.849, 1.174, 1.65], [0.685, 4.85, 3.051], [1.617, 0.503, 1.628], [5.328, 5.105, 7.325], [8.233, 4.799, 1.96], [1.427, 8.496, 6.539], [5.999, 3.957, 10.312], [2.21, 8.787, 10.44], [2.557, 7.541, 3.026], [9.952, 8.168, 1.844]], "Ti": [[10.44, 7.235, 9.115], [3.918, 0.096, 5.935], [7.363, 8.749, 10.63], [3.164, 3.357, 2.489], [1.749, 2.315, 4.857], [8.91, 9.318, 7.655], [9.893, 10.429, 4.419], [2.487, 5.075, 5.785], [6.436, 2.25, 6.985], [6.697, 9.707, 5.842], [1.029, 4.255, 10.596], [5.553, 9.454, 3.033]]}}, "structure_relaxed_by_dft": {"cubic_cell_side_angstrom": 10.637, "positions_angstrom": {"O": [[6.365, 8.214, 4.334], [0.871, 10.334, 10.515], [6.373, 5.276, 1.209], [8.01, 4.131, 0.007], [9.484, 4.168, 6.93], [10.181, 8.027, 7.277], [9.109, 6.028, 8.762], [8.548, 9.825, 5.75], [6.402, 9.88, 9.714], [0.409, 9.836, 5.712], [10.265, 3.232, 9.439], [0.821, 5.705, 9.689], [5.73, 3.7, 6.085], [7.061, 5.346, 3.495], [1.717, 6.492, 6.484], [7.172, 8.59, 7.429], [4.5, 6.537, 2.82], [3.422, 4.578, 7.418], [7.673, 2.672, 8.24], [6.708, 0.484, 6.922], [3.806, 8.941, 9.358], [6.39, 2.017, 0.096], [6.183, 7.377, 9.969], [2.117, 4.66, 1.543], [0.639, 6.777, 2.608], [4.555, 5.326, 10.289], [1.447, 9.012, 1.931], [3.931, 1.385, 9.565], [4.962, 9.221, 6.654], [4.743, 6.86, 7.895], [4.305, 5.811, 5.466], [2.332, 5.735, 3.851], [5.449, 10.579, 4.604], [5.11, 3.321, 8.566], [8.411, 0.526, 3.295], [1.063, 2.016, 0.585], [1.342, 2.919, 3.029], [7.806, 2.51, 5.544], [9.633, 0.23, 8.34], [10.456, 1.811, 5.119], [6.133, 8.261, 1.568], [0.312, 7.876, 0.164], [3.423, 3.388, 4.238], [2.031, 2.99, 6.507], [3.248, 10.265, 0.709], [1.522, 1.498, 8.486], [6.761, 5.011, 8.725], [9.808, 8.792, 3.598], [0.753, 4.323, 4.979], [8.849, 8.484, 9.403], [8.605, 9.45, 1.249], [2.661, 9.802, 6.946], [9.384, 4.544, 3.674], [6.718, 6.091, 6.181], [5.991, 0.262, 1.805], [10.193, 4.501, 1.41], [2.178, 8.22, 4.694], [3.879, 9.052, 2.995], [8.74, 6.719, 1.654], [3.141, 7.397, 0.862], [7.765, 2.925, 2.287], [1.501, 8.216, 8.674], [9.149, 1.233, 0.348], [2.471, 3.638, 9.656], [2.627, 0.75, 4.779], [4.558, 3.166, 1.082], [3.275, 1.467, 2.155], [4.315, 1.527, 6.914], [0.428, 0.438, 3.03]], "Ta": [[4.61, 1.228, 0.601], [9.375, 3.359, 5.275], [5.911, 6.344, 4.532], [3.102, 2.676, 8.182], [8.721, 4.204, 8.727], [0.01, 1.244, 9.573], [5.365, 8.511, 8.422], [5.044, 6.699, 0.887], [7.838, 1.154, 1.651], [0.69, 4.847, 3.052], [1.608, 0.521, 1.63], [5.321, 5.097, 7.314], [8.232, 4.786, 1.951], [1.423, 8.481, 6.547], [5.995, 3.959, 10.299], [2.202, 8.78, 10.437], [2.548, 7.538, 3.025], [9.944, 8.167, 1.847]], "Ti": [[10.426, 7.216, 9.109], [3.91, 0.086, 5.921], [7.375, 8.733, 10.609], [3.182, 3.364, 2.488], [1.74, 2.287, 4.849], [8.907, 9.311, 7.627], [9.885, 10.432, 4.422], [2.475, 5.053, 5.781], [6.409, 2.25, 6.989], [6.687, 9.684, 5.834], [1.038, 4.23, 10.585], [5.548, 9.438, 3.03]]}}, "run_times": ["melt and quench on the learned potential PET-MAD-S 1.6, 6 runs (96 to 99 atoms): 4,000 to 5,630 s each on 4 vCPUs (Intel Xeon).", "r²SCAN+rVV10 relaxation in VASP, 6 runs (96 to 99 atoms): 530 to 2,783 s each on 16 vCPUs (AMD EPYC).", "r²SCAN response to a field in VASP, 4 runs (96 to 99 atoms): 1,227 to 3,271 s each on 16 vCPUs (AMD EPYC, Intel Xeon).", "r²SCAN+rVV10 force constants in VASP, 4 runs (96 to 99 atoms): 537 to 1,037 s each on 16 vCPUs (AMD EPYC, Intel Xeon).", "r²SCAN+rVV10 elastic constants in VASP, 6 runs (96 to 99 atoms): 949 to 2,565 s each on 16 vCPUs (AMD EPYC, Intel Xeon).", "HSE06 levels in VASP, 4 runs (96 to 99 atoms): 167 to 319 s each on 16 vCPUs (AMD EPYC, Intel Xeon).", "r²SCAN optical spectrum in VASP, 4 runs (96 to 99 atoms): 549 to 1,067 s each on 16 vCPUs (AMD EPYC)."]}